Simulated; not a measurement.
{"formula": "HoSI", "space_group": "Pmmn", "property": "relaxed structure and formation energy", "method": {"name": "r²SCAN+rVV10", "program": "our DFT code", "known_error": "On layered crystals in our tests, it missed measured formation enthalpies by 0.08 eV per atom and volumes by 1.9% on average. Its competing phases and elements may have used one too. Put on one zero, their energies agreed within 0.13 meV per atom in nine of ten, but about one magnetic run in fifty ended in another state."}, "notes": ["A learned potential took the relaxation's first steps, and DFT finished it. No distortion of lower symmetry was looked for, except any that an order of spins or orbitals brings, so the crystal may be unstable against one.", "The values with spin–orbit coupling rest on a further run, with no atom moved. All the others leave it out. In our tests on six compounds, our DFT code and VASP differed by 0.01 eV per atom on average in the coupling's effect on the formation energy.", "The hull is built from a list of measured and predicted phases of these elements, in the same method. Most of those were relaxed by a learned potential and then loosely by DFT, which in a few left the potential's cell as it was.", "Ho is calculated as trivalent, with its 4f electrons held in the core, so their moment and levels are left out. Its PAW file is pslibrary's, regenerated with an added f projector that was set by agreement with VASP.", "The gap in r²SCAN+rVV10 is usually too narrow, but the 4f levels that are left out, above all Pr's and Tb's, can really lie inside a wide gap, and make the real one narrower still.", "With spin–orbit coupling a gap in r²SCAN+rVV10 is usually too narrow, so it needn't be nearer the real one than the gap without.", "Its values with spin–orbit coupling are our DFT code's without it, plus the changes that VASP finds in r²SCAN, since our DFT code can't add it with our PAW files that hold 4f electrons in the core."], "values": {"formation_energy_eV_per_atom": -2.072, "energy_above_hull_meV_per_atom": 0, "band_gap_eV": 2.93, "gap_is_direct": true, "least_direct_gap_eV": 2.93, "density_g_per_cm3": 5.37, "volume_Å3_per_atom": 33.39, "magnetic_order_without_4f_moments": "none", "formation_energy_with_spin_orbit_eV_per_atom": -2.056, "band_gap_with_spin_orbit_eV": 2.74, "least_direct_gap_with_spin_orbit_eV": 2.74, "dimensions_of_bonding": 2, "is_polar": false, "nearest_neighbours_Å": {"Ho–S": 2.69, "Ho–I": 3.01}, "neighbours": {"Ho": "4 S (2 at 2.69 and 2 at 2.72 Å) and 2 I at 3.01 Å [HoS₄I₂ octahedron, angles 84 to 99°]", "S": "4 Ho (2 at 2.69 and 2 at 2.72 Å)", "I": "2 Ho at 3.01 Å (87° apart)"}, "lowest_mixture_of_other_formulas": [{"formula": "Ho2S3", "space_group": "Pnma", "share_of_atoms": 0.556, "formation_energy_eV_per_atom": -2.427, "structure_is_from": "the Materials Project"}, {"formula": "HoI3", "space_group": "R-3", "share_of_atoms": 0.444, "formation_energy_eV_per_atom": -1.607, "structure_is_by_analogy": true}], "energy_above_that_mixture_meV_per_atom": -9}, "structure": {"origin_choice": 2, "cell": {"a": 4.133, "b": 5.307, "c": 9.135}, "sites": [["Ho", "2a", 0.25, 0.25, 0.1209], ["S", "2b", 0.25, 0.75, 0.0724], ["I", "2b", 0.25, 0.75, 0.6393]], "relaxed_in": "r²SCAN+rVV10", "before_relaxation": {"source": "a calculated one from the Materials Project", "space_group": "Pmmn", "origin_choice": 2, "cell": {"a": 4.159, "b": 5.314, "c": 9.894}, "sites": [["Ho", "2a", 0.25, 0.25, 0.1126], ["S", "2b", 0.25, 0.75, 0.065], ["I", "2b", 0.25, 0.75, 0.6651]]}}, "notes_on_the_results": {"notes": ["The strongest bonds, judged by their lengths, form layers, and the shortest contact between those is I–I at 4.22 Å.", "The formation energy is relative to hcp Ho (with weak ferromagnetic 5d moments in r²SCAN+rVV10; another order or stacking of that metal may lie slightly lower), orthorhombic S₈ and solid I₂.", "Another structure of this formula, one built by analogy with a form of SmSI, in space group R-3m, lies 19 meV per atom above the crystal.", "Formation energies here have false steps from one lanthanide to the next. The energy above the hull mostly cancels these steps. These calculations overstate the lanthanides' contraction. In our r²SCAN tests against measured cells, insulators' volumes were typically 2% too large with Pr or Nd and 1 to 2% too small with Dy to Tm, against 0.5% too large with Y, La or Lu.", "No moments survive from a start with parallel spins.", "The band gap is direct, at Γ.", "In VASP's r²SCAN, the gap with spin–orbit coupling is 2.79 eV, against 2.98 eV without it. Its band edges weren't searched for again with spin–orbit coupling, so its gap with that may be too wide."]}, "run_times": {"relaxation_and_ground_state": ["Our DFT code, r²SCAN+rVV10 single point (6 atoms, 48 k-points, spin-polarised): 13 s on 4 vCPUs (AMD EPYC).", "Our DFT code, r²SCAN+rVV10 relaxation, 2 runs (6 atoms, 48 k-points): 8 s (2 steps) and 13 s (7 steps) on 4 vCPUs (AMD EPYC).", "Our DFT code, r²SCAN+rVV10 relaxation (6 atoms, 180 k-points, 2 steps): 9 s on 16 vCPUs (AMD EPYC).", "Our DFT code, r²SCAN+rVV10 single point with band energies, 2 runs (6 atoms, 48 k-points): 6 s (bands at 16 k-points) and 12 s (bands at 80 k-points) on 4 vCPUs (AMD EPYC)."]}}